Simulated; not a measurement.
{"material": "amorphous As₂₉Sb₂₄Se₄₇", "family": "chalcogenide glasses", "design": {"Ge": 0, "As": 29, "Sb": 24, "Si": 0, "Ga": 0, "chalcogens": {"Se": 100}}, "nominal_atomic_percent": {"As": 29, "Sb": 24, "Se": 47.0}, "method": "One small cell of this glass, which a learned potential quenched from the melt. r²SCAN-D3 in the DFT code relaxed the atoms without spin, in a cell whose volume the potential had set, and HSE06 was run on the result. A gap lies between a cell's highest filled and lowest empty levels at Γ. The gap without tail states leaves about four orbitals per hundred atoms out of each band. The formation energy is from the elements' crystals, with no correction. The quench is many orders of magnitude faster than any real melt's, and the glass has no hydrogen or pores, so a deposited film may be denser or lighter. This composition may crystallise or unmix when it is really melted. In tests r²SCAN-D3 lowered the potential's resting cells by 20 to 75 meV/atom, so the potential's structures are approximate. No glass with Sb and without Ge was compared with measurements. In such selenides this potential has given Sb four Se at 2.72 Å, where measured Ge–Ga–Sb–Se glasses have three at 2.58 Å, so this network may be its artefact.", "check_against_measurements": "None of these values has been checked against measurements.", "atoms_in_the_cell": {"As": 23, "Sb": 19, "Se": 37}, "shows_crystalline_order": false, "formation_energy_ev_per_atom": -0.063, "r2scan_gap_ev": 0.448, "r2scan_gap_without_tail_states_ev": 1.371, "hse06_gap_ev": 0.66, "hse06_gap_without_tail_states_ev": 1.74, "relaxation": {"converged": true, "steps": 23, "energy_change_ev": -2.611, "largest_force_left_ev_per_angstrom": 0.051}, "structure_from_the_learned_potential": {"cubic_cell_side_angstrom": 13.361, "positions_angstrom": {"As": [[3.958, 11.687, 4.949], [9.494, 11.45, 5.617], [0.362, 10.833, 0.551], [12.2, 5.079, 3.461], [11.92, 12.882, 10.416], [11.527, 3.425, 11.128], [7.217, 11.359, 11.254], [0.186, 4.114, 5.321], [7.262, 10.963, 4.699], [10.52, 11.029, 3.408], [2.53, 10.333, 6.468], [11.435, 2.859, 2.575], [9.259, 11.285, 12.638], [2.143, 2.726, 7.88], [5.967, 12.21, 6.402], [13.176, 8.148, 6.096], [1.235, 2.477, 10.195], [1.1, 12.814, 12.537], [7.982, 12.665, 0.927], [1.04, 9.666, 4.581], [9.819, 9.095, 6.512], [9.919, 13.295, 2.541], [10.666, 3.199, 6.716]], "Sb": [[12.948, 11.943, 4.184], [9.191, 6.569, 11.614], [11.189, 8.39, 0.938], [12.146, 9.837, 7.961], [5.437, 4.723, 7.87], [1.396, 7.112, 12.608], [7.235, 8.464, 5.625], [3.02, 7.19, 4.357], [4.453, 1.403, 8.437], [2.98, 2.158, 3.706], [6.019, 6.881, 2.277], [5.177, 6.256, 11.582], [6.837, 1.279, 12.645], [3.515, 9.898, 11.194], [4.106, 12.544, 1.423], [0.045, 3.109, 0.733], [7.886, 3.197, 3.551], [9.764, 6.567, 8.096], [8.239, 10.157, 9.047]], "Se": [[2.293, 7.817, 10.274], [8.255, 7.557, 3.419], [4.501, 0.16, 12.389], [12.409, 9.6, 12.308], [5.176, 1.205, 2.703], [0.815, 12.025, 10.256], [7.189, 5.258, 12.933], [11.265, 7.665, 9.863], [9.576, 4.357, 10.023], [1.377, 1.17, 1.895], [5.831, 10.508, 8.091], [5.612, 2.576, 6.427], [3.447, 5.698, 0.099], [11.17, 8.084, 4.776], [12.251, 4.953, 7.207], [8.724, 0.825, 4.41], [12.307, 1.765, 9.359], [5.363, 3.253, 10.031], [12.315, 12.189, 6.689], [9.44, 4.601, 5.171], [12.396, 1.994, 5.477], [9.422, 3.446, 1.43], [5.592, 8.752, 12.273], [8.795, 9.041, 0.073], [7.531, 7.641, 9.265], [0.251, 4.636, 10.68], [6.322, 11.071, 1.603], [7.763, 0.196, 10.465], [5.026, 5.436, 4.222], [4.545, 8.873, 3.09], [2.424, 9.535, 0.279], [0.914, 5.139, 2.181], [2.828, 5.006, 7.824], [2.51, 0.198, 5.441], [12.2, 0.265, 12.689], [11.171, 6.023, 13.271], [3.637, 8.194, 6.676]]}}, "structure_relaxed_by_dft": {"cubic_cell_side_angstrom": 13.361, "positions_angstrom": {"As": [[3.71, 11.775, 4.734], [9.342, 11.404, 5.621], [0.339, 10.718, 0.719], [11.988, 5.019, 3.431], [11.905, 12.964, 10.581], [11.821, 3.26, 11.305], [7.038, 11.412, 11.1], [13.285, 4.387, 5.505], [7.24, 10.689, 4.524], [10.494, 11.028, 3.509], [2.435, 10.401, 6.41], [11.656, 2.706, 2.543], [9.165, 11.079, 12.302], [2.247, 3.142, 8.12], [5.858, 12.134, 5.912], [13.202, 8.088, 6.239], [2.474, 3.63, 10.483], [1.108, 12.657, 12.733], [8.116, 12.608, 0.682], [0.905, 9.59, 4.645], [9.791, 8.999, 6.483], [9.916, 13.239, 2.434], [10.543, 2.828, 6.606]], "Sb": [[12.914, 11.914, 4.448], [9.053, 6.222, 11.65], [11.014, 8.401, 1.014], [12.269, 9.709, 8.167], [5.805, 4.743, 7.412], [1.175, 6.668, 12.503], [7.304, 8.172, 5.376], [3.145, 7.205, 4.45], [4.38, 1.517, 8.269], [3.164, 2.26, 4.047], [5.86, 6.955, 2.04], [4.964, 6.117, 11.492], [7.294, 1.449, 12.52], [3.336, 9.803, 11.596], [4.154, 13.004, 1.179], [0.397, 3.1, 0.893], [8.056, 3.183, 3.224], [9.342, 6.781, 8.119], [7.694, 10.322, 8.744]], "Se": [[2.218, 7.801, 10.39], [8.254, 7.262, 3.117], [4.768, 0.887, 12.358], [12.306, 9.629, 12.458], [5.25, 1.124, 2.998], [0.739, 11.895, 10.466], [6.91, 5.102, 12.989], [10.962, 7.724, 9.783], [9.673, 3.889, 10.461], [1.503, 1.138, 2.246], [5.351, 11.176, 8.11], [5.659, 2.454, 6.176], [3.335, 5.522, 0.076], [11.164, 7.882, 4.915], [11.798, 4.749, 7.423], [8.632, 0.782, 4.199], [12.289, 1.752, 9.514], [5.792, 3.344, 9.631], [12.449, 12.076, 6.951], [9.581, 4.404, 4.961], [12.598, 2.038, 5.624], [9.668, 3.108, 1.2], [5.477, 8.604, 12.364], [8.645, 9.057, 0.137], [7.111, 7.841, 9.122], [0.449, 4.879, 10.515], [6.207, 11.364, 1.271], [8.036, 0.156, 10.385], [5.017, 5.402, 4.015], [4.613, 8.974, 3.207], [2.349, 9.421, 0.647], [0.959, 5.112, 2.43], [3.257, 5.175, 7.282], [2.639, 0.344, 5.795], [12.24, 0.242, 12.926], [11.005, 6.004, 13.353], [3.7, 8.385, 6.723]]}}, "run_times": ["a learned potential's quench at 0.5 K/ps in LAMMPS, 4 melts to a run, 4 runs (400 atoms): 4,944 to 6,389 s each on 4 vCPUs (AMD EPYC).", "a learned potential's quench of 6 small cells in LAMMPS (79 atoms): 251 s on 4 vCPUs (Intel Xeon).", "r²SCAN-D3 relaxation, 6 runs (79 to 80 atoms): 182 to 438 s each on 16 vCPUs (AMD EPYC).", "r²SCAN-D3 single point, 6 runs (79 to 80 atoms): 9 to 16 s each on 16 vCPUs (AMD EPYC).", "HSE06 single point, 6 runs (79 to 80 atoms): 28 to 82 s each on 16 vCPUs (AMD EPYC, Intel Xeon)."]}